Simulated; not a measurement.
{"formula": "BaSi2B2O8", "space_group": "Pnma", "property": "refractive index and optical absorption", "method": {"name": "r²SCAN by independent particles, moved to HSE06's gap, without excitons, local fields, phonons or spin–orbit coupling", "program": "dft", "known_error": "In our tests on 54 crystals with direct gaps over 1.2 eV, it missed the refractive index measured below the gap by 3% on average, while Abbe numbers were about a quarter too high, and absorption near the edge was often only half the measured."}, "notes": ["The onsets share the error of HSE06's gap. In our tests on 19 crystals other than halides to which it gave over 6 eV, HSE06 missed the measured gap, mostly an edge of absorption, by 0.65 eV on average, and was usually too narrow.", "The remaining notes are on the crystal's structure and ground state.", "The gap in r²SCAN is typically 20 to 30% too narrow, by our tests."], "structure": {"cell": {"a": 8.162, "b": 8.205, "c": 9.065}, "sites": [["Ba", "4c", 0.1118, 0.25, 0.0825], ["Si", "8d", 0.0739, 0.0668, 0.6891], ["B", "8d", 0.2278, 0.0868, 0.4106], ["O", "4c", 0.2887, 0.25, 0.3782], ["O", "4c", 0.4973, 0.25, 0.8113], ["O", "8d", 0.0692, 0.0649, 0.3387], ["O", "8d", 0.1475, 0.0305, 0.8524], ["O", "8d", 0.2199, 0.0487, 0.5692]], "relaxed_in": "r²SCAN", "starting_structure": "a measured one from the Crystallography Open Database"}, "values": {"refractive_index_at_long_wavelengths": 1.63, "electronic_permittivity": 2.67, "refractive_index_at_589_nm": 1.64, "birefringence_at_long_wavelengths": 0.001, "birefringence_at_589_nm": 0.001, "abbe_number": 84, "onset_of_direct_absorption_at_1_per_μm_eV": 8.42, "onset_above_band_gap_eV": 0.9, "onset_of_direct_absorption_at_10_per_μm_eV": 8.8, "direct_absorption_at_589_nm_per_μm": 0, "efficiency_of_an_ideal_solar_cell_0.5_μm_thick_by_direct_absorption_percent": 0.0}, "measured": ["Measured: refractive index 1.656 (at 589 nm, middle principal value).", "Measured: refractive index 1.649 (at 589 nm, least principal value)."], "ground_state": {"method": "r²SCAN", "program": "dft", "energy_above_hull_meV_per_atom": 0, "magnetic_order": "none"}, "notes_on_the_results": {"notes": ["Every transition is moved up by 1.15 eV, which makes the least direct gap 7.55 eV, as in HSE06. That is also its band gap, to within 0.02 eV.", "The transition across r²SCAN's least direct gap, at Γ, is forbidden or nearly so: its Kane energy 2|p|²/m is under 0.01 eV. The first transition at that point whose mean Kane energy is 1 eV or more lies 0.88 eV higher.", "Direct absorption that is under 1 per μm, but can still matter in a thick piece, begins at the least direct gap of 7.55 eV.", "Some polarisation reaches 1 per μm at 8.31 eV, and at 8.70 eV all of them do, a spread of 0.39 eV. By axis, it is first reached at 8.55 eV along a, 8.70 eV along b and 8.31 eV along c.", "Up to 15 eV, the mean ε₂, smoothed, has a peak of 2.8 at 12.4 eV."]}, "run_times": {"this_property": ["HSE06 single point with band energies (52 atoms, 8 k-points, bands at 1 k-point): 31 s on 16 vCPUs (AMD EPYC).", "r²SCAN single point with independent-particle optics, 2 runs (52 atoms, 36 k-points): 19 s (1 k-point for the optics, 118 empty bands) and 10 min (167 empty bands) on 16 vCPUs (AMD EPYC).", "Together these used 2.9 vCPU-hours."]}}